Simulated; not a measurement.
{"material": "amorphous SiO₂/largely crystalline HfO₂ with an oxide layer of 75% Mo and 25% Ge", "family": "dipole layers between amorphous silica and largely crystalline hafnia", "design": {"dopant": "Ge", "codopant": "Mo", "share": 75}, "added_cations_1e14_per_cm2": {"Ge": 1.81, "Mo": 5.44}, "method": "Learned potentials made this structure. NEP89 quenched the two films, and PET-MAD relaxed them, and then, with every mass set to 25 u, melted the middle of the stack at 5000 K, held it at 3200 K for 4.5 ps, cooled it to 1400 K in 9 ps and then to 100 K, and relaxed it. r²SCAN at 500 eV (PAW, Γ point, dipole correction) then relaxed it for up to 12 steps, towards 0.12 eV/Å. Atoms tagged 0 stayed where the potentials put them, and those tagged 2 moved as one body. The undoped stacks' and crystalline oxides' values were calculated beforehand in the DFT code, with the same PAW files. A threshold shift is the vacuum step of a blank, which is the same stack with a layer of HfO₂, less this stack's.", "check_against_measurements": "This method missed its check: for six elements, differences between mean shifts were 0.32 V off, where 0.25 was allowed and predicting no change gives 0.44. That supports a large change's direction, and not its size. The other quantities are unchecked. No measured shift was compared for Ge. No measured shift was compared for Mo.", "limits": "There is no silicon channel, gate metal or fixed charge, and the layer was put at the interface by hand. The potentials have no explicit long-range electrostatics. PET-MAD's energies favour large dipoles more than r²SCAN's do, so it probably exaggerates differences between layers. The slab's free faces can set its gap. The melt's height is fixed by an assumed volume for each oxide, which the added thickness mostly repeats.", "note": "This is one small glass. Its step scatters from glass to glass by 0.6 to 1.2 V, depending on the layer, so only the mean of many is a prediction. A state's shares are as the DFT code divides it among the atoms, and another division would give other shares.", "zero_of_the_shifts": "The blank only adds HfO₂ to HfO₂, which should shift nothing, yet its vacuum step lies 0.26 ± 0.05 V from that of the stack with no layer, for an unknown cause. So the zero of these shifts is unsure by about that much, and those from the blank were mostly more negative than the measured ones. This layer's mean shift is negative from the blank and positive from the stack with no layer, so the calculation doesn't show which way it moves a threshold.", "threshold_shift_of_all_cells_V": {"mean": -0.179, "standard_error": 0.084, "cells": 123, "mean_from_the_stack_with_no_layer": 0.086}, "r2SCAN": {"vacuum_step_hafnia_less_silica_eV": -1.08, "slab_gap_eV": 2.03, "highest_filled_state_shares": {"Si": 0.0, "O": 0.93, "Hf": 0.06, "Ge": 0.0, "Mo": 0.0}, "lowest_empty_state_shares": {"Si": 0.0, "O": 0.37, "Hf": 0.03, "Ge": 0.0, "Mo": 0.6}, "threshold_shift_V": 0.229, "largest_force_left_eV_per_angstrom": 0.381, "dopants": {"Ge": {"effective_coordination_number": 3.97, "oxygen_bond_angstrom": 1.736, "share_of_its_oxygens_on_Si": 0.38, "share_of_its_oxygens_on_Hf": 0.38}, "Mo": {"effective_coordination_number": 4.2, "oxygen_bond_angstrom": 1.801, "share_of_its_oxygens_on_Si": 0.04, "share_of_its_oxygens_on_Hf": 0.65}}, "Si_O_Si_bridges": 46, "oxygens_on_one_Si": 4, "O_O_bonds": 0}, "structure_from_the_learned_potentials": {"cell_angstrom": [10.5, 10.5, 30.0], "elements": "Si O Si O O O O O O Si O O O O Si Si O Si O Si O O O O Si O Si Si O O Si O O Si Si Si O O O Si O Si O O O Si Si Si Si O O O O O O O O O O O Si Si O O Si O O Si O O O O O O O Hf Hf O O Hf O O O Hf O O Hf O Hf O O Hf O Hf O O Hf Hf O O Hf O O Hf O O O O Hf Hf Hf O O O O O Hf O Hf O O O O O O O O Hf Hf O O O Hf Hf Hf O O O O O O Hf Hf O Ge O O O Mo Mo O O O Mo O O O O O O O Ge Mo O Mo O O O Mo O O O O O", "tags": "000101000011010100011110011110011111011001010010000110010001110111100011112121111121212121212111112212112121222211122122222112111221221212221222111111111111111111111111111111", "positions_angstrom": [[9.522, 5.212, 6.242], [1.116, 10.161, 7.452], [8.882, 2.516, 6.235], [2.196, 9.619, 11.5], [2.77, 6.05, 5.409], [8.254, 3.001, 12.257], [8.828, 3.955, 5.458], [6.67, 3.954, 8.808], [2.35, 8.626, 5.527], [1.227, 9.735, 5.863], [8.547, 7.632, 12.9], [9.563, 5.333, 12.301], [7.623, 1.512, 5.968], [4.644, 8.214, 9.978], [9.323, 7.994, 6.182], [3.373, 4.41, 8.983], [2.025, 3.406, 5.147], [4.542, 7.228, 8.692], [2.175, 1.933, 7.198], [3.048, 0.324, 10.81], [8.41, 1.057, 10.535], [0.772, 1.782, 9.385], [2.527, 1.773, 11.317], [5.944, 7.46, 7.874], [6.15, 8.318, 6.494], [4.621, 0.087, 11.045], [9.587, 6.898, 11.905], [10.142, 8.005, 9.272], [2.866, 0.26, 9.202], [8.635, 5.38, 7.609], [1.447, 2.0, 5.74], [6.919, 9.482, 10.087], [6.176, 2.289, 10.759], [6.281, 9.949, 13.547], [9.383, 3.921, 11.543], [1.441, 2.727, 10.558], [1.71, 0.561, 5.02], [4.254, 3.092, 9.236], [5.866, 8.85, 12.401], [3.375, 7.465, 5.978], [9.518, 6.581, 5.399], [7.423, 1.756, 11.633], [7.717, 8.217, 6.074], [4.224, 5.756, 9.322], [3.365, 7.484, 7.603], [2.111, 4.739, 6.123], [1.724, 8.104, 11.233], [8.258, 4.146, 8.585], [6.875, 0.624, 7.134], [3.033, 4.495, 7.419], [9.944, 7.774, 7.688], [6.941, 0.743, 12.789], [0.304, 3.157, 11.603], [5.924, 9.937, 6.586], [8.842, 2.826, 7.833], [9.64, 9.472, 9.727], [4.935, 7.755, 5.522], [0.576, 4.932, 6.622], [10.242, 9.147, 5.493], [1.215, 7.89, 9.698], [8.25, 10.261, 9.588], [5.789, 2.676, 9.246], [5.98, 1.523, 8.126], [9.306, 7.022, 10.294], [5.523, 9.248, 10.863], [8.981, 4.228, 10.012], [1.744, 0.622, 15.078], [1.67, 0.915, 8.35], [10.326, 1.927, 5.863], [8.086, 10.448, 7.979], [2.061, 4.102, 9.908], [2.914, 7.062, 11.625], [6.694, 4.138, 19.375], [4.901, 8.794, 20.58], [1.405, 4.638, 24.976], [1.295, 10.379, 19.443], [8.41, 6.083, 23.446], [8.495, 1.049, 21.309], [3.488, 1.344, 19.166], [9.983, 2.615, 20.897], [8.444, 6.747, 21.308], [1.32, 6.326, 21.237], [6.653, 2.247, 22.97], [1.379, 4.969, 19.595], [1.398, 2.194, 24.913], [0.752, 9.604, 17.42], [3.154, 3.49, 24.552], [8.349, 3.597, 21.293], [6.655, 3.497, 24.556], [3.095, 3.897, 19.293], [4.908, 9.889, 24.972], [3.266, 2.579, 20.889], [10.152, 7.49, 22.955], [3.211, 7.664, 20.763], [6.75, 1.159, 19.337], [1.394, 1.089, 21.056], [4.929, 10.445, 19.422], [3.097, 2.786, 17.541], [6.658, 10.217, 23.159], [8.411, 9.895, 24.97], [6.629, 2.646, 20.95], [3.158, 4.961, 23.16], [1.387, 4.311, 17.555], [10.244, 7.667, 20.848], [10.154, 10.216, 23.149], [4.916, 1.006, 21.276], [3.153, 2.24, 22.965], [10.065, 6.837, 18.985], [4.908, 0.832, 23.45], [10.158, 8.744, 24.538], [1.406, 0.828, 23.438], [10.146, 2.244, 22.959], [10.301, 4.178, 15.674], [2.635, 3.736, 15.53], [5.446, 9.989, 17.517], [8.406, 2.202, 24.922], [4.908, 6.08, 23.449], [6.923, 7.25, 18.932], [3.159, 8.742, 24.543], [6.668, 7.495, 22.964], [3.161, 7.488, 22.96], [3.16, 10.213, 23.152], [4.902, 4.641, 24.98], [3.896, 1.431, 16.398], [1.587, 8.862, 20.863], [1.407, 7.447, 24.908], [8.313, 9.467, 18.07], [10.172, 2.832, 17.549], [6.527, 7.408, 20.827], [8.417, 7.451, 24.921], [6.657, 4.968, 23.167], [10.112, 3.936, 19.25], [8.406, 0.836, 23.444], [1.407, 6.075, 23.442], [8.503, 7.295, 17.808], [4.901, 2.198, 24.926], [1.37, 3.635, 21.108], [4.913, 7.448, 24.919], [8.407, 4.645, 24.977], [10.156, 4.962, 23.156], [4.841, 6.383, 21.308], [6.663, 8.745, 24.548], [10.153, 3.491, 24.548], [1.409, 9.889, 24.963], [4.495, 10.366, 16.112], [2.591, 6.686, 19.057], [0.498, 7.655, 12.192], [7.423, 9.332, 20.551], [0.404, 10.47, 15.854], [1.382, 4.938, 15.67], [4.535, 7.007, 17.259], [9.974, 9.551, 20.033], [5.111, 3.72, 17.133], [6.774, 4.087, 17.643], [8.994, 7.433, 15.879], [3.073, 9.173, 18.834], [5.012, 10.358, 14.448], [7.508, 5.592, 17.055], [4.926, 3.555, 21.244], [9.769, 1.298, 16.128], [8.031, 2.887, 17.25], [8.755, 8.374, 14.468], [3.252, 5.879, 13.022], [10.175, 9.436, 14.505], [3.041, 7.718, 17.411], [9.666, 1.39, 19.112], [1.814, 6.652, 16.456], [7.333, 9.348, 14.617], [8.277, 10.499, 19.536], [4.357, 6.51, 14.132], [3.868, 4.428, 12.425], [1.611, 5.612, 13.939], [3.232, 9.064, 16.16], [1.347, 1.717, 17.832]]}, "structure_after_r2SCAN": {"cell_angstrom": [10.5, 10.5, 30.0], "elements": "Si O Si O O O O O O Si O O O O Si Si O Si O Si O O O O Si O Si Si O O Si O O Si Si Si O O O Si O Si O O O Si Si Si Si O O O O O O O O O O O Si Si O O Si O O Si O O O O O O O Hf Hf O O Hf O O O Hf O O Hf O Hf O O Hf O Hf O O Hf Hf O O Hf O O Hf O O O O Hf Hf Hf O O O O O Hf O Hf O O O O O O O O Hf Hf O O O Hf Hf Hf O O O O O O Hf Hf O Ge O O O Mo Mo O O O Mo O O O O O O O Ge Mo O Mo O O O Mo O O O O O", "tags": "000101000011010100011110011110011111011001010010000110010001110111100011112121111121212121212111112212112121222211122122222112111221221212221222111111111111111111111111111111", "positions_angstrom": [[9.522, 5.212, 6.242], [1.116, 10.161, 7.452], [8.882, 2.516, 6.235], [2.154, 9.637, 11.496], [2.77, 6.05, 5.409], [8.24, 2.979, 12.257], [8.828, 3.955, 5.458], [6.67, 3.954, 8.808], [2.35, 8.626, 5.527], [1.227, 9.735, 5.863], [8.539, 7.652, 12.817], [9.528, 5.326, 12.288], [7.623, 1.512, 5.968], [4.62, 8.238, 9.948], [9.323, 7.994, 6.182], [3.374, 4.413, 8.985], [2.025, 3.406, 5.147], [4.542, 7.228, 8.692], [2.175, 1.933, 7.198], [3.036, 0.328, 10.82], [8.396, 1.037, 10.548], [0.772, 1.785, 9.382], [2.524, 1.783, 11.32], [5.944, 7.46, 7.874], [6.15, 8.318, 6.494], [4.603, 0.069, 11.075], [9.582, 6.881, 11.862], [10.152, 8.003, 9.266], [2.869, 0.272, 9.208], [8.635, 5.38, 7.609], [1.447, 2.0, 5.74], [6.893, 9.494, 10.041], [6.165, 2.273, 10.754], [6.283, 9.881, 13.504], [9.367, 3.903, 11.546], [1.436, 2.73, 10.559], [1.71, 0.561, 5.02], [4.255, 3.095, 9.227], [5.913, 8.792, 12.338], [3.375, 7.465, 5.978], [9.518, 6.581, 5.399], [7.401, 1.736, 11.64], [7.717, 8.217, 6.074], [4.227, 5.758, 9.324], [3.365, 7.484, 7.603], [2.111, 4.739, 6.123], [1.72, 8.111, 11.223], [8.258, 4.146, 8.585], [6.875, 0.624, 7.134], [3.033, 4.495, 7.419], [9.944, 7.774, 7.688], [6.896, 0.72, 12.786], [0.296, 3.153, 11.602], [5.924, 9.937, 6.586], [8.842, 2.826, 7.833], [9.628, 9.456, 9.74], [4.935, 7.755, 5.522], [0.576, 4.932, 6.622], [10.242, 9.147, 5.493], [1.225, 7.901, 9.682], [8.246, 10.254, 9.585], [5.788, 2.678, 9.244], [5.98, 1.523, 8.126], [9.322, 6.989, 10.252], [5.516, 9.246, 10.837], [8.98, 4.209, 10.011], [1.593, 0.72, 14.819], [1.67, 0.915, 8.35], [10.326, 1.927, 5.863], [8.086, 10.448, 7.979], [2.067, 4.108, 9.921], [2.936, 7.104, 11.611], [6.396, 4.051, 19.138], [4.46, 8.663, 20.537], [0.986, 4.484, 24.743], [0.829, 10.099, 19.38], [7.992, 5.929, 23.212], [8.095, 0.851, 21.036], [3.067, 1.174, 18.946], [9.592, 2.424, 20.64], [8.0, 6.603, 21.099], [0.908, 6.151, 21.017], [6.234, 2.094, 22.737], [0.866, 4.876, 19.333], [0.98, 2.041, 24.68], [0.593, 9.72, 17.31], [2.735, 3.336, 24.319], [7.959, 3.402, 21.055], [6.236, 3.343, 24.323], [2.492, 3.73, 18.897], [4.489, 9.735, 24.739], [2.781, 2.471, 20.618], [9.733, 7.336, 22.722], [2.802, 7.487, 20.546], [6.377, 1.122, 19.039], [0.995, 0.94, 20.874], [4.544, 10.24, 19.299], [2.924, 2.531, 17.272], [6.239, 10.063, 22.926], [7.992, 9.741, 24.737], [6.194, 2.53, 20.71], [2.739, 4.807, 22.927], [0.53, 4.695, 17.233], [9.799, 7.479, 20.666], [9.736, 10.062, 22.916], [4.561, 0.897, 21.044], [2.734, 2.086, 22.731], [9.67, 6.604, 18.822], [4.49, 0.678, 23.217], [9.739, 8.59, 24.305], [0.987, 0.675, 23.204], [9.728, 2.09, 22.725], [10.113, 3.853, 15.108], [2.398, 3.742, 15.576], [5.195, 9.674, 17.466], [7.988, 2.048, 24.689], [4.49, 5.926, 23.216], [6.568, 7.12, 18.724], [2.741, 8.589, 24.309], [6.25, 7.342, 22.73], [2.743, 7.335, 22.727], [2.741, 10.059, 22.919], [4.483, 4.487, 24.747], [3.912, 1.237, 16.268], [1.14, 8.666, 20.742], [0.989, 7.293, 24.675], [8.011, 9.336, 17.818], [9.757, 2.831, 17.106], [6.107, 7.299, 20.601], [7.999, 7.298, 24.688], [6.238, 4.814, 22.934], [9.714, 3.667, 18.968], [7.987, 0.682, 23.211], [0.988, 5.921, 23.208], [8.171, 7.18, 17.632], [4.482, 2.044, 24.693], [0.933, 3.502, 20.87], [4.494, 7.294, 24.686], [7.988, 4.492, 24.744], [9.738, 4.808, 22.923], [4.426, 6.227, 21.048], [6.244, 8.591, 24.315], [9.735, 3.338, 24.315], [0.99, 9.735, 24.73], [4.379, 10.116, 16.001], [2.15, 6.554, 18.811], [0.496, 7.626, 12.161], [6.84, 9.278, 20.165], [0.308, 10.593, 15.716], [1.048, 4.834, 15.44], [4.177, 6.838, 17.091], [9.487, 9.306, 19.873], [4.766, 3.684, 16.936], [6.436, 4.028, 17.408], [8.881, 7.255, 15.748], [2.737, 8.99, 18.767], [4.954, 10.138, 14.367], [7.175, 5.522, 16.801], [4.461, 3.439, 20.862], [9.422, 1.204, 15.806], [7.653, 2.806, 16.951], [8.747, 8.314, 14.417], [3.281, 5.914, 12.999], [10.193, 9.318, 14.521], [2.696, 7.586, 17.209], [9.414, 1.122, 18.864], [1.558, 6.663, 16.145], [7.352, 9.323, 14.577], [7.849, 10.434, 19.234], [4.309, 6.596, 14.149], [4.026, 4.521, 12.422], [1.603, 5.542, 13.779], [2.974, 9.018, 16.036], [1.006, 1.897, 17.143]]}, "run_times": ["melt and quench of 2 cells with the learned potential PET-MAD, 64 runs (174 atoms): 3,781 to 7,024 s each on 4 vCPUs (AMD EPYC, Intel Xeon).", "r²SCAN relaxation, 128 runs (174 atoms): 132 to 1,080 s each on 16 vCPUs (AMD EPYC, Intel Xeon).", "HSE06 single point, 3 runs (174 atoms): 662 to 1,084 s each on 16 vCPUs (AMD EPYC, Intel Xeon)."]}